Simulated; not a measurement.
{"formula": "CoGe2", "space_group": "I4/mcm", "property": "Raman spectrum", "method": {"name": "harmonic modes at Γ, from force constants by displacements in r²SCAN", "program": "The DFT code, with our own scripts for the modes and their symmetries", "known_error": "In our tests on 8 metals, half of 23 measured Raman lines were met within 2.1%, but three were 13 to 15% off."}, "notes": ["Only a few kinds of bond are examined in naming a mode's motion, so it may also stretch others.", "The lines' areas aren't calculated.", "Scattering by magnons is left out.", "The k-points can move a metal's low modes far: in our tests a denser mesh raised one by half in one metal, and made a large imaginary one real in another.", "The remaining notes are on the crystal's structure and ground state.", "r²SCAN puts the magnetic metals Cr, Fe and Co too low in energy beside many of their compounds, so one that has been made can seem unstable, most of all where that element is among its competing phases."], "caution": "Some of these results are doubtful; see the notes after them.", "structure": {"cell": {"a": 5.712, "c": 5.04}, "sites": [["Co", "4a", 0, 0, 0.25], ["Ge", "8h", 0.1594, 0.6594, 0]], "relaxed_in": "r²SCAN", "starting_structure": "a calculated one from the Alexandria database"}, "values": {"lines_allowed_by_symmetry": 5, "strongest_line_cm-1": null, "strongest_line_percent_of_area": null, "strongest_line_efficiency_1e-9_per_cm_per_sr": null, "total_efficiency_1e-9_per_cm_per_sr": null, "lines": [{"frequency_cm-1": 128, "symmetry": "Eg", "kinetic_energy_and_motion": "Co 60%, Ge 40%"}, {"frequency_cm-1": 153, "symmetry": "B1g", "kinetic_energy_and_motion": "Ge 100%"}, {"frequency_cm-1": 181, "symmetry": "Eg", "kinetic_energy_and_motion": "Ge 60%, Co 40%; stretches Co–Ge"}, {"frequency_cm-1": 207, "symmetry": "A1g", "kinetic_energy_and_motion": "Ge 100%; stretches Ge–Ge"}, {"frequency_cm-1": 231, "symmetry": "B2g", "kinetic_energy_and_motion": "Ge 100%; stretches Ge–Ge"}], "optical_modes_by_where_symmetry_allows_them": {"Raman": "A1g + B1g + B2g + 2Eg", "infrared": "A2u + 2Eu", "neither Raman nor infrared": "2A2g + B1u"}}, "ground_state": {"method": "r²SCAN", "program": "dft", "energy_above_hull_meV_per_atom": 130, "magnetic_order": "antiferromagnetic", "kind_of_order_is_decided_in_this_method": false}, "notes_on_the_results": {"notes": ["In r²SCAN the crystal has no gap, so any laser would be in resonance.", "A separate calculation of its harmonic spectrum, by frozen waves, found no imaginary mode at its own wavevectors.", "The remaining notes are on the crystal's structure and ground state.", "Another structure of this formula, one from the Materials Project in space group Cmce, lies 71 meV per atom below the crystal.", "The magnetic order is undecided, since the lowest states are too close to rank with confidence. DFT often gives a metal weak moments that the real one lacks, so this one's may not be real."]}, "run_times": {"this_property": ["r²SCAN finite-difference Γ-point phonons with their ground state (12 atoms, 504 k-points, spin-polarised): 13 min on 16 vCPUs (Intel Xeon)."]}}